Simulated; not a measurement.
{"formula": "ZrOSe", "space_group": "P4/nmm", "property": "spin–orbit splittings at the band edges", "method": {"name": "r²SCAN with spin–orbit coupling", "program": "dft", "known_error": "In our tests on 11 semiconductors with no atom heavier than tellurium, r²SCAN's split-off energies were typically 5% under the measured ones (in Carrier and Wei, arXiv:cond-mat/0403409), while its gaps are usually too narrow, and its spin splittings have had only one test against measurement (Sakano et al., arXiv:1205.3005)."}, "notes": ["The bands, and so the gap, were made self-consistent with spin–orbit coupling, with no atom moved.", "The crystal has an inversion, which with time reversal keeps every level twofold, so no band's spins are split."], "caution": "The crystal's structure or ground state is in some doubt; see the notes after the results.", "values": {"r²SCAN_gap_without_the_coupling_eV": 1.01, "r²SCAN_gap_with_the_coupling_eV": 0.87, "valence_top_at": "Γ", "conduction_bottom_at": "Γ", "valence_spin_splitting_meV": 0, "valence_spin_splitting_coefficient_α_eV_Å": 0, "conduction_spin_splitting_meV": 0, "conduction_spin_splitting_coefficient_α_eV_Å": 0}, "structure": {"origin_choice": 2, "cell": {"a": 3.673, "c": 6.682}, "sites": [["Zr", "2c", 0.25, 0.25, 0.1837], ["O", "2a", 0.75, 0.25, 0], ["Se", "2c", 0.25, 0.25, 0.6311]], "relaxed_in": "r²SCAN", "starting_structure": "a calculated one from the Alexandria database"}, "ground_state": {"method": "r²SCAN", "program": "dft", "energy_above_hull_meV_per_atom": 58, "magnetic_order": "none"}, "notes_on_the_results": {"notes": ["Without the coupling, neither edge is a threefold level that lies clear of the other bands, so no split-off energy is given.", "The remaining notes are on the crystal's structure and ground state.", "Another structure of this formula, one from the Materials Project in space group P2_13, lies 25 meV per atom below the crystal.", "At its size, the gap in r²SCAN is typically 20 to 40% too narrow, by our tests, and can be under half the real one."]}, "run_times": {"this_property": ["r²SCAN+SOC single point with band energies (6 atoms, 100 k-points, with a search for the band edges over many further k-points): 5 s on 16 vCPUs (AMD EPYC)."]}}